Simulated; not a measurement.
{"formula": "NaLuPdO3", "space_group": "C2/m", "property": "band gap", "method": {"name": "HSE06, without phonons or spin–orbit coupling, but for the values that name the coupling", "program": "dft", "known_error": "We have no test on such crystals, and in our tests on nine compounds of Pd, Pt or Ir without moments, none an oxide, fluoride or chloride, HSE06 missed the measured gap by 0.3 eV on average, either way."}, "notes": ["HSE06's band edges were sought on its k-mesh, at points where the ground state's bands lie at or near their edges, and where its own levels pointed to a narrower gap. So a place that symmetry doesn't fix is usually taken from those bands, and is only rough.", "Coordinates of k are in the reciprocal axes of the conventional cell."], "values": {"band_gap_eV": 2.3, "gap_type": "indirect", "valence_top_at": "near k = (0, 0.22, 0)", "conduction_bottom_at": "Γ", "least_direct_gap_eV": 2.59, "least_direct_gap_at": "Γ", "band_gap_with_spin_orbit_eV": 2.29}, "structure": {"cell": {"a": 12.6, "b": 3.819, "c": 6.594, "beta": 104.91}, "sites": [["Na", "4i", 0.1527, 0, 0.0728], ["Lu", "4i", 0.1504, 0, 0.5824], ["Pd", "4i", 0.4954, 0, 0.7568], ["O", "4i", 0.005, 0, 0.296], ["O", "4i", 0.3271, 0, 0.6437], ["O", "4i", 0.3397, 0, 0.2073]], "relaxed_in": "r²SCAN", "starting_structure": "a guess, made by putting other elements into a structure that a learned potential had relaxed, and scaling its cell"}, "ground_state": {"method": "r²SCAN", "program": "dft", "energy_above_hull_meV_per_atom": 110, "band_gap_eV": 0.95, "magnetic_order": "none"}, "notes_on_the_results": {"notes": ["The gap with spin–orbit coupling is HSE06's, less the 0.01 eV that the coupling takes from the gap in r²SCAN on this structure."]}, "run_times": {"this_property": ["HSE06 single point with band energies (12 atoms, 108 k-points, bands at 5 k-points): 42 s on 16 vCPUs (Intel Xeon).", "r²SCAN+SOC single point with band energies (12 atoms, 108 k-points, with a search for the band edges over many further k-points): 9 s on 16 vCPUs (AMD EPYC).", "Together these used 14 vCPU-minutes.", "Of these, the runs added for a study of the band edges with spin–orbit coupling (methods run: r²SCAN+SOC) used 2.4 vCPU-minutes.", "A calculation may also rest on runs that weren't added for it."]}}